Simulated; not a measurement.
{"series": "Fluorite oxides with 4 Tm on cation sites and 2 anion vacancies, in a cell of 32 formula units, stress-free", "what_changes": "the host", "about": "These values are gathered from the members' own records, and the series may have further members that aren't given here. A pair of members is compared in the methods that have both. The methods disagree on it if two put it in opposite orders, each by more than any stated margin, and it's otherwise too close to tell if one is within that margin. Signs are counted likewise. A percentage is null where the mean size is within the margin. Agreement between methods doesn't show that they're right.", "quantities": [{"quantity": "the monoclinic (P2₁/c) phase's energy over the polar phase's, in meV per formula unit", "methods_and_checks": ["DFT, from structures that the learned potential PET-MAD proposed. Each semilocal functional has its own relaxations, and any other method is a single point on those of r²SCAN+rVV10. The nearest checks against measurements follow, for r²SCAN+rVV10. The tetragonal phase's energy over the monoclinic's at 0 K, against the heats of that change in hot HfO2 and ZrO2: 28% too high on 2 values (mark 30%); the change is 98% off. This missed our marks. Whether the dopants with which one lab found a high remanent polarisation (Y, La, Sr, Ba, Nd, Sm and Er) favour polar over monoclinic HfO2, at 6.25%, more than those with a low one (Al, Ga, In, Mg, Co and Ni): 42 of 42 pairs go the right way. This met our marks. The order within either group wasn't tested. Which way HfO2's phases move with more Y, Sr, Ba, Mg or Ce, against experiment: 5 of 6 go the right way. This met our marks. The wrong one is Mg's."], "members": [{"member": "Hf0.5Zr0.5O2", "r²SCAN": -31.3, "PBEsol": -30.9, "LDA": -17.0, "HSE06": -41.4}, {"member": "HfO2", "r²SCAN": -37.3, "PBEsol": -35.6, "LDA": -23.4, "HSE06": -45.2}, {"member": "ZrO2", "r²SCAN": -33.9, "PBEsol": -34.8, "LDA": -17.3, "HSE06": -48.4}]}, {"quantity": "the tetragonal (P4₂/nmc) phase's energy over the polar phase's, in meV per formula unit", "methods_and_checks": ["DFT, from structures that the learned potential PET-MAD proposed. Each semilocal functional has its own relaxations, and any other method is a single point on those of r²SCAN+rVV10. The nearest checks against measurements follow, for r²SCAN+rVV10. The tetragonal phase's energy over the monoclinic's at 0 K, against the heats of that change in hot HfO2 and ZrO2: 28% too high on 2 values (mark 30%); the change is 98% off. This missed our marks. Whether the dopants with which one lab found a high remanent polarisation (Y, La, Sr, Ba, Nd, Sm and Er) favour polar over monoclinic HfO2, at 6.25%, more than those with a low one (Al, Ga, In, Mg, Co and Ni): 42 of 42 pairs go the right way. This met our marks. The order within either group wasn't tested. Which way HfO2's phases move with more Y, Sr, Ba, Mg or Ce, against experiment: 5 of 6 go the right way. This met our marks. The wrong one is Mg's."], "members": [{"member": "Hf0.5Zr0.5O2", "r²SCAN": -7.1, "PBEsol": -14.6, "LDA": -31.1, "HSE06": -11.3}, {"member": "HfO2", "note": "Its own record lists a doubt. The cell that is listed as tetragonal is so only on average. It has distorted with the cell's own period, and only 48% of the Hf and Zr that could have eight bonds keep them. An undistorted tetragonal phase would lie higher.", "r²SCAN": -5.9, "PBEsol": -10.1, "LDA": -22.1, "HSE06": -8.8}, {"member": "ZrO2", "r²SCAN": -32.0, "PBEsol": -37.8, "LDA": -58.4, "HSE06": -32.2}]}, {"quantity": "the polar phase's gap, in eV", "methods_and_checks": ["DFT, from structures that the learned potential PET-MAD proposed. Each semilocal functional has its own relaxations, and any other method is a single point on those of r²SCAN+rVV10. The gap counts a defect's level. The nearest checks against measurements follow. The HSE06 gap, against a film of Hf0.5Zr0.5O2: 6% too high on 1 value (mark 10%). This met our marks."], "members": [{"member": "Hf0.5Zr0.5O2", "r²SCAN+rVV10": 4.19, "r²SCAN": 4.23, "PBEsol": 3.75, "LDA": 3.74, "HSE06": 5.33}, {"member": "HfO2", "r²SCAN+rVV10": 4.28, "r²SCAN": 4.33, "PBEsol": 3.82, "LDA": 3.83, "HSE06": 5.43}, {"member": "ZrO2", "r²SCAN+rVV10": 4.04, "r²SCAN": 4.05, "PBEsol": 3.61, "LDA": 3.59, "HSE06": 5.13}], "agreement": {"margin": 0.03, "all methods": {"on_each_member's_sign": {"agree": 3, "disagree": 0}, "on_each_pair's_order": {"agree": 3, "disagree": 0}}, "r²SCAN against r²SCAN+rVV10": {"on_each_member's_sign": {"agree": 3, "disagree": 0}, "on_each_pair's_order": {"agree": 3, "disagree": 0}, "mean_difference": 0.0333, "mean_absolute_difference_as_percent_of_the_mean_size": 0.8, "mean_absolute_difference_in_changes_between_members_as_percent_of_their_mean_size": 16.7}, "PBEsol against r²SCAN+rVV10": {"on_each_member's_sign": {"agree": 3, "disagree": 0}, "on_each_pair's_order": {"agree": 3, "disagree": 0}, "mean_difference": -0.443, "mean_absolute_difference_as_percent_of_the_mean_size": 10.6, "mean_absolute_difference_in_changes_between_members_as_percent_of_their_mean_size": 12.5}, "LDA against r²SCAN+rVV10": {"on_each_member's_sign": {"agree": 3, "disagree": 0}, "on_each_pair's_order": {"agree": 3, "disagree": 0}, "mean_difference": -0.45, "mean_absolute_difference_as_percent_of_the_mean_size": 10.8, "mean_absolute_difference_in_changes_between_members_as_percent_of_their_mean_size": 0.0}, "HSE06 against r²SCAN+rVV10": {"on_each_member's_sign": {"agree": 3, "disagree": 0}, "on_each_pair's_order": {"agree": 3, "disagree": 0}, "mean_difference": 1.13, "mean_absolute_difference_as_percent_of_the_mean_size": 27.0, "mean_absolute_difference_in_changes_between_members_as_percent_of_their_mean_size": 25.0}}}, {"quantity": "the barrier to uniform reversal across the cation planes, in meV per formula unit", "methods_and_checks": ["DFT, from structures that the learned potential PET-MAD proposed. Each semilocal functional has its own relaxations, and any other method is a single point on those of r²SCAN+rVV10. A barrier is its top over the starting state, so it leaves out the larger climb from any lower structure on the way. Barriers have no measured values. The nearest checks against measurements follow, for r²SCAN+rVV10. The steepest slope of a uniform reversal's energy against its polarisation, on the route where it's least, against the coercive fields along c of (111) HfO2 films with Ce, Y or Zr: 7.7 times as large on 5 values (mark 50%). This missed our marks. Films switch by nuclei and moving walls."], "members": [{"member": "Hf0.5Zr0.5O2", "note": "Its own record lists a doubt. In LDA, the reversed state of the route across the cation planes relaxed to a structure nearer to the cubic phase.", "r²SCAN+rVV10": 169.1, "r²SCAN": 176.8, "PBEsol": 165.4, "HSE06": 192.1}, {"member": "HfO2", "r²SCAN+rVV10": 182.8, "r²SCAN": 191.3, "PBEsol": 177.5, "LDA": 178.3, "HSE06": 204.6}, {"member": "ZrO2", "note": "No value, as the reversed state distorted past our own limits for counting it as that phase, or changed its variant."}], "agreement": {"margin": 2.0, "all methods": {"on_each_member's_sign": {"agree": 2, "disagree": 0}, "on_each_pair's_order": {"agree": 1, "disagree": 0}}, "r²SCAN against r²SCAN+rVV10": {"on_each_member's_sign": {"agree": 2, "disagree": 0}, "on_each_pair's_order": {"agree": 1, "disagree": 0}, "mean_difference": 8.1, "mean_absolute_difference_as_percent_of_the_mean_size": 4.6, "mean_absolute_difference_in_changes_between_members_as_percent_of_their_mean_size": 5.8}, "PBEsol against r²SCAN+rVV10": {"on_each_member's_sign": {"agree": 2, "disagree": 0}, "on_each_pair's_order": {"agree": 1, "disagree": 0}, "mean_difference": -4.5, "mean_absolute_difference_as_percent_of_the_mean_size": 2.6, "mean_absolute_difference_in_changes_between_members_as_percent_of_their_mean_size": 11.7}, "HSE06 against r²SCAN+rVV10": {"on_each_member's_sign": {"agree": 2, "disagree": 0}, "on_each_pair's_order": {"agree": 1, "disagree": 0}, "mean_difference": 22.4, "mean_absolute_difference_as_percent_of_the_mean_size": 12.7, "mean_absolute_difference_in_changes_between_members_as_percent_of_their_mean_size": 8.8}}}, {"quantity": "the barrier on the lowest free path found, in meV per formula unit", "methods_and_checks": ["DFT, from structures that the learned potential PET-MAD proposed. Each semilocal functional has its own relaxations, and any other method is a single point on those of r²SCAN+rVV10. A barrier is its top over the starting state, so it leaves out the larger climb from any lower structure on the way. On a free path the rows of atoms needn't reverse in step, so its barrier depends on the cell's size. The main method is r²SCAN+rVV10. The other methods have only the saddle that is highest in the main one. Barriers have no measured values. The nearest checks against measurements follow, for r²SCAN+rVV10. The steepest slope of a uniform reversal's energy against its polarisation, on the route where it's least, against the coercive fields along c of (111) HfO2 films with Ce, Y or Zr: 7.7 times as large on 5 values (mark 50%). This missed our marks. Films switch by nuclei and moving walls."], "members": [{"member": "Hf0.5Zr0.5O2", "note": "Not every route had a reversed state to search towards. Its own record lists a doubt. In LDA no saddle was found near the free path's top, so it has no value there.", "r²SCAN+rVV10": 38.5, "r²SCAN": 36.8, "PBEsol": 38.0, "HSE06": 36.1}, {"member": "HfO2", "r²SCAN+rVV10": 34.9, "r²SCAN": 35.3, "PBEsol": 32.4, "LDA": 30.0, "HSE06": 32.3}, {"member": "ZrO2", "note": "No value, for a reason that its own record gives."}], "agreement": {"margin": 2.0, "all methods": {"on_each_member's_sign": {"agree": 2, "disagree": 0}, "on_each_pair's_order": {"agree": 0, "disagree": 0, "too_close_to_tell": 1}}, "r²SCAN against r²SCAN+rVV10": {"on_each_member's_sign": {"agree": 2, "disagree": 0}, "on_each_pair's_order": {"agree": 0, "disagree": 0, "too_close_to_tell": 1}, "mean_difference": -0.65, "mean_absolute_difference_as_percent_of_the_mean_size": 2.9, "mean_absolute_difference_in_changes_between_members_as_percent_of_their_mean_size": 58.3}, "PBEsol against r²SCAN+rVV10": {"on_each_member's_sign": {"agree": 2, "disagree": 0}, "on_each_pair's_order": {"agree": 1, "disagree": 0}, "mean_difference": -1.5, "mean_absolute_difference_as_percent_of_the_mean_size": 4.1, "mean_absolute_difference_in_changes_between_members_as_percent_of_their_mean_size": 55.6}, "HSE06 against r²SCAN+rVV10": {"on_each_member's_sign": {"agree": 2, "disagree": 0}, "on_each_pair's_order": {"agree": 1, "disagree": 0}, "mean_difference": -2.5, "mean_absolute_difference_as_percent_of_the_mean_size": 6.8, "mean_absolute_difference_in_changes_between_members_as_percent_of_their_mean_size": 5.6}}}, {"quantity": "the polarisation that reverses across the cation planes, in μC/cm²", "methods_and_checks": ["DFT, from structures that the learned potential PET-MAD proposed. Each semilocal functional has its own relaxations, and any other method is a single point on those of r²SCAN+rVV10. The nearest checks against measurements follow, for r²SCAN+rVV10. The polarisation by the tetragonal route, against spontaneous ones inferred from Y-doped HfO2 films: 12% off on 3 values (mark 20%). This met our marks. That polarisation, against √3 times the remanent one of (111) HfO2 films with Ce, Y or Zr: 2.1 times as large on 5 values (mark 20%); the changes are 46% off; 2 of 2 go the right way. This missed our marks. A remanent value counts only the part of a film that is polar and switches."], "members": [{"member": "Hf0.5Zr0.5O2", "note": "Its own record lists a doubt. In LDA, the reversed state of the route across the cation planes relaxed to a structure nearer to the cubic phase.", "r²SCAN+rVV10": 70.5, "r²SCAN": 70.8, "PBEsol": 70.3}, {"member": "HfO2", "r²SCAN+rVV10": 70.0, "r²SCAN": 70.4, "PBEsol": 69.7, "LDA": 70.8}, {"member": "ZrO2", "note": "No value, as the reversed state distorted past our own limits for counting it as that phase, or changed its variant."}], "agreement": {"margin": 0.3, "all methods": {"on_each_member's_sign": {"agree": 2, "disagree": 0}, "on_each_pair's_order": {"agree": 1, "disagree": 0}}, "r²SCAN against r²SCAN+rVV10": {"on_each_member's_sign": {"agree": 2, "disagree": 0}, "on_each_pair's_order": {"agree": 1, "disagree": 0}, "mean_difference": 0.35, "mean_absolute_difference_as_percent_of_the_mean_size": 0.5, "mean_absolute_difference_in_changes_between_members_as_percent_of_their_mean_size": 20.0}, "PBEsol against r²SCAN+rVV10": {"on_each_member's_sign": {"agree": 2, "disagree": 0}, "on_each_pair's_order": {"agree": 1, "disagree": 0}, "mean_difference": -0.25, "mean_absolute_difference_as_percent_of_the_mean_size": 0.4, "mean_absolute_difference_in_changes_between_members_as_percent_of_their_mean_size": 20.0}}}]}